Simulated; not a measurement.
{"material": "amorphous Mg₀.₆Hf₀.₄O₁.₄ on monolayer WS₂", "family": "amorphous insulators on monolayer channels", "design": {"channel": "WS2", "host": "Mg", "guest": "Hf", "share": 0.4, "nitrogen": 0}, "what": "one cell of amorphous Mg₀.₆Hf₀.₄O₁.₄", "formula": "Hf19Mg28O66", "method": "Quenched from the melt with the learned potential PET-MAD, which also gave the vibrations, and relaxed with its cell in r²SCAN (our DFT code). The gap with vibrations is from one snapshot, so its difference from the gap at rest is noisy. A gap is at Γ. It passes over one filled level for every 20 anions, and up to as many empty ones that are spread over fewer than ten atoms. The optical permittivity is from r²SCAN in VASP.", "check_against_measurements": {"summary": "This method failed its check, against 20 barriers for holes by photoemission on MoS₂ and WS₂ of one or more layers. A change of insulator was 1.31 eV off (root mean square), where 0.5 was allowed and predicting no change gives 1.28. The values were 1.0 eV off, and the worst, one each of TiO₂ and ZnO, 2.5 eV. Three changes of channel on silica were 0.95 eV off, against 0.57. Six conduction edges by internal photoemission were from 0.4 eV too low to 1.4 eV too high. These figures are from before hydrogen was tethered to the anions in the melt. The channel's gap, which the barrier for electrons subtracts, is unchecked, as are the density, the permittivity and the bonds.", "properties": {}}, "caveats": ["By our own rule, a cell is partly crystallised if its cations' strongest Bragg peak is over half a perfect crystal's. Glassy ones have 0.15 to 0.4 of it, and some lie between.", "The hybrid's gaps of these glasses can miss those of real films by about 2 eV either way. Silica's is 9.9 eV against a measured 8.9 (Afanas'ev and Stesmans, 2000)."], "quench_ps": 15.0, "partly_crystallised": false, "density_g_cm3": 6.234, "optical_permittivity_zz": 3.496, "gap_ev": {"r2scan": 4.344, "hse06": 5.348, "dielectric_dependent_pbe0": 6.428, "dielectric_dependent_pbe0_with_vibrations": 6.179}, "cations": {"Hf": {"anions_around": 6.316, "median_bond_angstrom": 2.102}, "Mg": {"anions_around": 4.786, "median_bond_angstrom": 2.032}}, "largest_force_left_ev_angstrom": 0.054, "structure_from_learned_potential": {"lattice_angstrom": [[11.079, 0.0, 0.0], [0.0, 11.079, 0.0], [0.0, 0.0, 11.079]], "sites_fractional": [["Hf", 0.7586, 0.0193, 0.3709], ["O", 0.5037, 0.9822, 0.5515], ["O", 0.661, 0.3623, 0.8223], ["O", 0.5995, 0.1108, 0.3987], ["O", 0.623, 0.1329, 0.6724], ["Hf", 0.1882, 0.621, 0.5822], ["Hf", 0.8062, 0.3444, 0.9131], ["O", 0.7646, 0.6286, 0.4671], ["O", 0.9219, 0.2862, 0.5231], ["O", 0.4194, 0.054, 0.8295], ["O", 0.376, 0.8262, 0.9039], ["Mg", 0.1347, 0.7499, 0.1035], ["Mg", 0.16, 0.3245, 0.1438], ["O", 0.3098, 0.743, 0.6729], ["O", 0.3213, 0.4822, 0.5502], ["O", 0.5597, 0.5472, 0.0431], ["Mg", 0.5896, 0.8415, 0.1749], ["Mg", 0.7171, 0.1362, 0.146], ["O", 0.8713, 0.6919, 0.9074], ["Hf", 0.9907, 0.4063, 0.6536], ["O", 0.0502, 0.1284, 0.931], ["O", 0.151, 0.8902, 0.9771], ["Hf", 0.5351, 0.9327, 0.9071], ["Mg", 0.0935, 0.2898, 0.8732], ["Mg", 0.4652, 0.6788, 0.7362], ["Mg", 0.4292, 0.6753, 0.0042], ["O", 0.261, 0.0885, 0.0577], ["O", 0.4788, 0.9835, 0.0845], ["O", 0.0674, 0.0321, 0.5011], ["O", 0.8139, 0.4875, 0.0313], ["O", 0.555, 0.6147, 0.5831], ["Mg", 0.3109, 0.9058, 0.0709], ["Mg", 0.3556, 0.6795, 0.2838], ["O", 0.8555, 0.2088, 0.7693], ["O", 0.1648, 0.4745, 0.7143], ["O", 0.7079, 0.9753, 0.8465], ["Hf", 0.2947, 0.4137, 0.3699], ["Hf", 0.2682, 0.3149, 0.646], ["Mg", 0.1162, 0.8847, 0.6012], ["Mg", 0.9262, 0.797, 0.7789], ["O", 0.7426, 0.7031, 0.1623], ["O", 0.2764, 0.9143, 0.5048], ["O", 0.9567, 0.4175, 0.8379], ["Mg", 0.5031, 0.4423, 0.5475], ["Hf", 0.0426, 0.5778, 0.3395], ["O", 0.0504, 0.7555, 0.4729], ["O", 0.3857, 0.5742, 0.8599], ["Hf", 0.4007, 0.1402, 0.1708], ["Hf", 0.9614, 0.1233, 0.6179], ["Mg", 0.9576, 0.2794, 0.3287], ["Mg", 0.8609, 0.8392, 0.1748], ["O", 0.8163, 0.4694, 0.6484], ["Hf", 0.6712, 0.9545, 0.6415], ["O", 0.3341, 0.1321, 0.6028], ["O", 0.4922, 0.7879, 0.3202], ["Mg", 0.2304, 0.1035, 0.456], ["Mg", 0.6405, 0.2766, 0.3426], ["Hf", 0.7225, 0.6214, 0.6583], ["O", 0.8106, 0.0493, 0.5508], ["Mg", 0.23, 0.0814, 0.8722], ["O", 0.3481, 0.068, 0.3204], ["O", 0.5339, 0.8523, 0.7316], ["O", 0.266, 0.258, 0.826], ["O", 0.6515, 0.4307, 0.257], ["O", 0.2256, 0.6141, 0.3944], ["O", 0.3141, 0.7366, 0.1264], ["O", 0.7946, 0.1908, 0.003], ["O", 0.6307, 0.6156, 0.8161], ["O", 0.5643, 0.223, 0.18], ["O", 0.9, 0.4581, 0.3221], ["O", 0.7967, 0.7861, 0.661], ["O", 0.137, 0.9104, 0.2088], ["O", 0.6552, 0.34, 0.5152], ["O", 0.4668, 0.3312, 0.9835], ["O", 0.4107, 0.5167, 0.2649], ["Mg", 0.2326, 0.4971, 0.8921], ["O", 0.3301, 0.3073, 0.2012], ["Mg", 0.0693, 0.8982, 0.3666], ["Mg", 0.4251, 0.9313, 0.3996], ["Mg", 0.7182, 0.2838, 0.6701], ["O", 0.9493, 0.977, 0.7455], ["O", 0.2029, 0.9533, 0.7469], ["Mg", 0.5274, 0.4657, 0.881], ["Mg", 0.6092, 0.7133, 0.4304], ["O", 0.5857, 0.7842, 0.0037], ["O", 0.0843, 0.2488, 0.6894], ["O", 0.1314, 0.4327, 0.2797], ["O", 0.0364, 0.5264, 0.5259], ["O", 0.1236, 0.4091, 0.9999], ["O", 0.0583, 0.1882, 0.2053], ["O", 0.7102, 0.9654, 0.2013], ["Hf", 0.3672, 0.9409, 0.666], ["Hf", 0.0789, 0.0439, 0.1006], ["O", 0.2026, 0.284, 0.4727], ["O", 0.4541, 0.323, 0.6779], ["Mg", 0.793, 0.4465, 0.4639], ["O", 0.0806, 0.7376, 0.7099], ["Hf", 0.5045, 0.4071, 0.1511], ["O", 0.8962, 0.896, 0.3402], ["Hf", 0.874, 0.0581, 0.8941], ["Hf", 0.2058, 0.7822, 0.8428], ["Mg", 0.9901, 0.5496, 0.9681], ["Hf", 0.7141, 0.6515, 0.986], ["O", 0.9153, 0.9646, 0.0494], ["O", 0.1402, 0.6479, 0.9449], ["O", 0.6895, 0.8691, 0.4719], ["O", 0.8049, 0.1845, 0.2983], ["Hf", 0.506, 0.1774, 0.5408], ["Mg", 0.7847, 0.5299, 0.2089], ["O", 0.446, 0.3153, 0.4243], ["Mg", 0.4451, 0.233, 0.8381], ["Mg", 0.861, 0.7825, 0.4794], ["O", 0.0019, 0.6758, 0.1941]]}, "structure_after_r2scan": {"lattice_angstrom": [[11.4, -0.028, 0.201], [-0.028, 10.861, -0.194], [0.201, -0.194, 11.039]], "sites_fractional": [["Hf", 0.7522, 0.0274, 0.3698], ["O", 0.5046, 0.9814, 0.5556], ["O", 0.6711, 0.3671, 0.8261], ["O", 0.5941, 0.1097, 0.3994], ["O", 0.6215, 0.1355, 0.675], ["Hf", 0.1985, 0.6127, 0.587], ["Hf", 0.8101, 0.3471, 0.9129], ["O", 0.7562, 0.6238, 0.4606], ["O", 0.9231, 0.2863, 0.5232], ["O", 0.4171, 0.0506, 0.8309], ["O", 0.3767, 0.8206, 0.9025], ["Mg", 0.1381, 0.7472, 0.1047], ["Mg", 0.1646, 0.3194, 0.1463], ["O", 0.3172, 0.736, 0.6771], ["O", 0.3263, 0.48, 0.5535], ["O", 0.5595, 0.5481, 0.043], ["Mg", 0.5881, 0.8429, 0.1739], ["Mg", 0.7143, 0.1453, 0.1463], ["O", 0.8627, 0.7024, 0.9021], ["Hf", 0.9932, 0.4093, 0.6557], ["O", 0.0492, 0.1257, 0.9282], ["O", 0.1577, 0.8935, 0.9774], ["Hf", 0.5362, 0.9328, 0.9052], ["Mg", 0.0893, 0.2899, 0.8729], ["Mg", 0.4669, 0.675, 0.7419], ["Mg", 0.4303, 0.6748, 0.0048], ["O", 0.2577, 0.0949, 0.0623], ["O", 0.4741, 0.9848, 0.0815], ["O", 0.0713, 0.0278, 0.4985], ["O", 0.8141, 0.4922, 0.035], ["O", 0.5539, 0.6166, 0.5834], ["Mg", 0.3107, 0.9074, 0.0696], ["Mg", 0.354, 0.685, 0.2876], ["O", 0.8578, 0.207, 0.7672], ["O", 0.1667, 0.4735, 0.7178], ["O", 0.7071, 0.9801, 0.8462], ["Hf", 0.2971, 0.4117, 0.371], ["Hf", 0.2681, 0.3132, 0.6471], ["Mg", 0.121, 0.8888, 0.6004], ["Mg", 0.9281, 0.7901, 0.7656], ["O", 0.7393, 0.7095, 0.1611], ["O", 0.2832, 0.9071, 0.5079], ["O", 0.9608, 0.4197, 0.8429], ["Mg", 0.5025, 0.4442, 0.5497], ["Hf", 0.0458, 0.5791, 0.3421], ["O", 0.0254, 0.7509, 0.449], ["O", 0.3881, 0.5648, 0.8634], ["Hf", 0.4006, 0.1419, 0.1702], ["Hf", 0.96, 0.1221, 0.6151], ["Mg", 0.9532, 0.281, 0.3263], ["Mg", 0.8431, 0.8554, 0.1633], ["O", 0.8248, 0.4786, 0.6489], ["Hf", 0.6695, 0.9552, 0.6403], ["O", 0.3359, 0.1303, 0.6045], ["O", 0.4944, 0.7877, 0.3187], ["Mg", 0.2355, 0.0943, 0.4577], ["Mg", 0.6276, 0.2832, 0.3468], ["Hf", 0.7183, 0.6235, 0.6535], ["O", 0.8099, 0.0527, 0.5484], ["Mg", 0.229, 0.0819, 0.8758], ["O", 0.3496, 0.0625, 0.3169], ["O", 0.5373, 0.8499, 0.7305], ["O", 0.2605, 0.2612, 0.8283], ["O", 0.652, 0.4359, 0.2562], ["O", 0.2276, 0.6175, 0.4009], ["O", 0.3125, 0.7375, 0.1298], ["O", 0.7999, 0.1941, 0.0044], ["O", 0.6291, 0.6152, 0.8143], ["O", 0.5613, 0.2243, 0.1819], ["O", 0.9031, 0.4614, 0.3248], ["O", 0.7954, 0.7882, 0.655], ["O", 0.1247, 0.9088, 0.2061], ["O", 0.6552, 0.3436, 0.5223], ["O", 0.4682, 0.3257, 0.9866], ["O", 0.416, 0.5207, 0.2743], ["Mg", 0.2347, 0.4905, 0.8956], ["O", 0.3314, 0.3113, 0.2032], ["Mg", 0.0491, 0.9026, 0.3608], ["Mg", 0.4321, 0.9357, 0.4002], ["Mg", 0.7222, 0.282, 0.6708], ["O", 0.9528, 0.9741, 0.7374], ["O", 0.2068, 0.9521, 0.7478], ["Mg", 0.5296, 0.4605, 0.8805], ["Mg", 0.6044, 0.7085, 0.4265], ["O", 0.5855, 0.7858, 0.0012], ["O", 0.0836, 0.2473, 0.6854], ["O", 0.1378, 0.427, 0.2902], ["O", 0.0486, 0.5237, 0.5296], ["O", 0.1238, 0.4063, 0.0069], ["O", 0.0531, 0.1882, 0.2051], ["O", 0.7042, 0.9725, 0.197], ["Hf", 0.3699, 0.934, 0.6683], ["Hf", 0.0756, 0.0415, 0.0959], ["O", 0.2134, 0.2779, 0.474], ["O", 0.451, 0.3263, 0.6839], ["Mg", 0.7968, 0.4405, 0.4667], ["O", 0.0886, 0.7384, 0.7016], ["Hf", 0.5092, 0.4116, 0.1539], ["O", 0.8848, 0.9034, 0.3289], ["Hf", 0.8744, 0.0557, 0.8919], ["Hf", 0.2083, 0.7801, 0.8411], ["Mg", 0.9997, 0.5461, 0.9969], ["Hf", 0.7149, 0.6509, 0.9834], ["O", 0.9157, 0.9643, 0.0427], ["O", 0.1411, 0.6464, 0.9411], ["O", 0.6864, 0.869, 0.4682], ["O", 0.7971, 0.1943, 0.301], ["Hf", 0.5055, 0.1784, 0.5488], ["Mg", 0.7874, 0.537, 0.2162], ["O", 0.4526, 0.3141, 0.4255], ["Mg", 0.4332, 0.2316, 0.8407], ["Mg", 0.8489, 0.7831, 0.4667], ["O", 0.0144, 0.6438, 0.177]]}, "run_times": ["r²SCAN and HSE06 on the channel in our DFT code, 2 runs (3 to 12 atoms): 22 to 28 s each on 16 vCPUs (AMD EPYC, Intel Xeon).", "melt, quench and vibrations of the glass with PET-MAD, 6 runs (113 atoms): 3,678 to 3,972 s each on 4 vCPUs (AMD EPYC).", "r²SCAN relaxation of the glass in our DFT code, 6 runs (113 atoms): 161 to 482 s each on 16 vCPUs (AMD EPYC, Intel Xeon).", "levels of the glass in our DFT code, once with HSE06 and twice with dielectric-dependent PBE0, 6 runs (113 atoms): 420 to 601 s each on 16 vCPUs (AMD EPYC).", "melt and quench of the film with PET-MAD, 16 runs (137 atoms): 1,039 to 3,076 s each on 4 vCPUs (AMD EPYC, Intel Xeon).", "relaxation of the sheet on the film with PET-MAD and D3, 16 runs (173 atoms): 368 to 714 s each on 4 vCPUs (AMD EPYC).", "r²SCAN+rVV10 relaxation of the stack in our DFT code, 16 runs (173 atoms): 63 to 278 s each on 16 vCPUs (AMD EPYC, Intel Xeon)."]}